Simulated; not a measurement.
{"formula": "BaAs2P", "space_group": "C2/m", "property": "Seebeck coefficient against doping and temperature", "of": {"carriers": "electrons"}, "method": {"name": "Boltzmann equation at a constant relaxation time, on HSE06's bands with spin–orbit coupling, as our own script fitted them to its levels and r²SCAN's", "program": "The DFT code and BoltzTraP2 26.3.1", "known_error": "In our tests on 16 doped crystals with gaps under 1 eV in r²SCAN, it missed 66 measured coefficients by 20 μV/K in the median, and nine in ten by under 70."}, "notes": ["BoltzTraP2 interpolated the bands from 494 k-points that symmetry leaves distinct, and misses further points near the edges by about 1 meV.", "Each mass is that of one parabolic band with as many electrons and the same conductivity or Seebeck coefficient. Those are of the electrons alone, and count the undoped crystal's own among them.", "The values without an axis are for grains of all orientations side by side. In so low a symmetry the axes are the conductivity's principal ones, which are found anew at each doping and temperature.", "While one sign of carrier conducts, the coefficient depends on how the relaxation time changes with energy, and not on its length. The second set of values has scattering in proportion to the density of states, which in doped crystals missed measurements by more, nearly always falling short, and sometimes had the wrong sign.", "Doping only moves the Fermi level in the static crystal's bands, which is crude at 10²¹ per cm³. Phonon drag and polarons are left out, and whether the crystal can be so doped or so heated isn't calculated."], "caution": "Some of these results are doubtful; see the notes after them.", "values": {"net_doping_per_cm3": [1e+18, 1e+19, 1e+20, 1e+21], "seebeck_coefficient_microvolt_per_K": {"300 K": [-436, -241, -76, -34], "600 K": [-516, -319, -138, -62], "900 K": [-505, -374, -189, -87]}, "seebeck_coefficient_with_scattering_by_density_of_states_microvolt_per_K": {"300 K": [-407, -214, -56, 0], "600 K": [-481, -284, -101, -4], "900 K": [-486, -324, -133, -12]}, "seebeck_coefficient_by_axis_microvolt_per_K": {"best conducting": {"300 K": [-434, -239, -75, -16], "600 K": [-513, -316, -134, -35], "900 K": [-493, -365, -178, -56]}, "second": {"300 K": [-435, -240, -75, -55], "600 K": [-514, -318, -136, -93], "900 K": [-534, -374, -190, -125]}, "third": {"300 K": [-451, -255, -86, -40], "600 K": [-537, -340, -159, -66], "900 K": [-497, -414, -236, -87]}}, "conductivity_over_relaxation_time_1e18_per_ohm_m_s": {"300 K": [0.066, 0.66, 6.4, 51], "600 K": [0.064, 0.64, 6.3, 51], "900 K": [0.071, 0.62, 6.1, 50]}, "conductivity_over_relaxation_time_by_axis_1e18_per_ohm_m_s": {"best conducting": {"300 K": [0.12, 1.2, 11, 69], "600 K": [0.11, 1.1, 11, 66], "900 K": [0.12, 1.1, 10, 63]}, "second": {"300 K": [0.059, 0.59, 5.7, 50], "600 K": [0.057, 0.57, 5.5, 52], "900 K": [0.061, 0.55, 5.3, 53]}, "third": {"300 K": [0.019, 0.2, 2.2, 34], "600 K": [0.022, 0.22, 2.3, 34], "900 K": [0.028, 0.24, 2.6, 33]}}, "undoped_seebeck_coefficient_microvolt_per_K": {"600 K": -150, "900 K": -175}, "undoped_seebeck_coefficient_with_scattering_by_density_of_states_microvolt_per_K": {"600 K": -386, "900 K": -341}, "undoped_seebeck_coefficient_by_axis_microvolt_per_K": {"best conducting": {"600 K": -105, "900 K": -148}, "second": {"600 K": -448, "900 K": -326}, "third": {"600 K": 83, "900 K": -48}}, "undoped_conductivity_over_relaxation_time_1e18_per_ohm_m_s": {"600 K": 0.00093, "900 K": 0.03}, "undoped_conductivity_over_relaxation_time_by_axis_1e18_per_ohm_m_s": {"best conducting": {"600 K": 0.0017, "900 K": 0.053}, "second": {"600 K": 0.00061, "900 K": 0.022}, "third": {"600 K": 0.00045, "900 K": 0.015}}, "undoped_carriers_of_each_sign_per_cm3": {"600 K": 8500000000000000.0, "900 K": 3.1e+17}, "fermi_level_above_the_conduction_band_bottom_eV": {"300 K": [-0.07, -0.01, 0.12, 0.48], "600 K": [-0.19, -0.07, 0.1, 0.47], "900 K": [-0.32, -0.15, 0.07, 0.45]}, "conductivity_mass_in_electron_masses": {"300 K": [0.43, 0.43, 0.44, 0.55], "600 K": [0.44, 0.44, 0.45, 0.56], "900 K": [0.45, 0.45, 0.46, 0.57]}, "seebeck_mass_in_electron_masses": {"300 K": [0.64, 0.63, 0.57, 1.1], "600 K": [0.6, 0.59, 0.58, 1.1], "900 K": [0.61, 0.61, 0.63, 1.0]}, "highest_power_factor_over_relaxation_time_1e10_W_per_m_K2_s": {"300 K": 6.1, "600 K": 19, "900 K": 38}, "doping_at_that_power_factor_per_cm3": {"300 K": 1e+21, "600 K": 1e+21, "900 K": 1e+21}, "seebeck_coefficient_at_that_power_factor_microvolt_per_K": {"300 K": -34, "600 K": -62, "900 K": -87}, "with_a_coefficient_of_at_least_100_microvolt_per_K": {"highest_power_factor_over_relaxation_time_1e10_W_per_m_K2_s": {"300 K": 4.6, "600 K": 12, "900 K": 33}, "doping_at_that_power_factor_per_cm3": {"300 K": 3e+19, "600 K": 1e+20, "900 K": 6e+20}, "seebeck_coefficient_at_that_power_factor_microvolt_per_K": {"300 K": -149, "600 K": -138, "900 K": -101}}, "gap_of_these_bands_eV": 0.91}, "structure": {"cell": {"a": 11.794, "b": 7.95, "c": 4.952, "beta": 113.24}, "sites": [["Ba", "4i", 0.173, 0, 0.3244], ["As", "8j", 0.0922, 0.2627, 0.7281], ["P", "4i", 0.4064, 0, 1.0011]], "relaxed_in": "r²SCAN+rVV10", "starting_structure": "a calculated one, made by putting other elements into a structure from the Materials Project or the Crystallography Open Database and relaxing it with the learned potential PET-OMat"}, "ground_state": {"method": "r²SCAN+rVV10", "program": "dft", "energy_above_hull_meV_per_atom": 11, "magnetic_order": "none"}, "notes_on_the_results": {"notes": ["The bands are r²SCAN's, corrected by a fit to HSE06's own levels at 42 k-points. Near the edges the fit misses a point that is left out of it by about 4 meV, on average.", "The bands have a gap of 0.91 eV, against a gap of 0.64 eV in r²SCAN with spin–orbit coupling.", "Within 0.3 eV of their bottom, the conduction bands have minima at Γ (one valley) and at the zone-boundary point k = (1, 0, 0) (one valley, 0.29 eV higher). Here k is in the reciprocal axes of the conventional cell. Valleys with a barrier of under 15 meV between them count as one.", "The undoped crystal's own electrons and holes change the coefficient by 10 μV/K or more up to 10¹⁸ per cm³ at 900 K, and the second set's often at heavier doping and lower temperature too. Those values hang on the gap, and on giving electrons and holes the same relaxation time.", "The undoped values hang on the gap, and the coefficient above all on the assumption that electrons and holes have the same relaxation time. At 600 K they hold only for a perfect crystal, since a real one's defects can outnumber so few carriers. At 300 K the gap is too wide for the sums to give them.", "The highest power factor is sought among the dopings of 10¹⁷ to 10²¹ per cm³ that give the coefficient the carriers' own sign, and leave the Fermi level within 0.5 eV of the gap. At 300, 600 and 900 K it is still rising at one of those limits. At 300, 600 and 900 K its coefficient is under 100 μV/K in size, so the carriers' own conduction of heat would leave a poor thermoelectric.", "The remaining notes are on the crystal's structure and ground state.", "At its size, the gap in r²SCAN+rVV10 is typically 20 to 40% too narrow, by our tests, and can be under half the real one."]}, "run_times": {"this_property": ["r²SCAN single point, 2 runs (8 atoms): 5 s (45 k-points) and 10 s (168 k-points) on 4 vCPUs (AMD EPYC).", "r²SCAN single point with band energies (8 atoms, 120 k-points, bands at 188 k-points): 13 s on 16 vCPUs (AMD EPYC).", "r²SCAN single point with band energies, 2 runs (8 atoms, 120 k-points): 31 s (bands at 15 k-points) and 36 s (bands at 29 k-points) on 4 vCPUs (Intel Xeon).", "r²SCAN+SOC single point with band energies, 7 runs (8 atoms, 96 k-points): from 9 s (bands at 12 k-points) to 28 s (bands at 128 k-points) on 16 vCPUs, summing to 2.3 min.", "Gaussian-process model of a hybrid's correction to the bands, 3 runs: 1 s each on 4 vCPUs (Intel Xeon), summing to 3 s.", "HSE06+SOC single point with band energies, 2 runs (8 atoms, 30 k-points, light settings): 67 s (bands at 12 k-points) and 1.8 min (bands at 18 k-points) on 16 vCPUs.", "BoltzTraP2, band interpolation and Boltzmann transport (8 atoms, 7 bands, 494 irreducible k-points): 4 s on 4 vCPUs (Intel Xeon).", "BoltzTraP2, band interpolation and search for valleys (8 atoms, 7 bands, 494 irreducible k-points): 3 s on 4 vCPUs (Intel Xeon).", "Together these used 93 vCPU-minutes."]}}